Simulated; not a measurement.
{"property": "XPS core-level shifts at a defect", "host": "rock-salt MgO", "formula": "MgO", "space_group": "Fm-3m", "defect": "Ga on a site of Mg next to an interstitial H", "symbol": "Ga_Mg–H_i(0)", "charge": 0, "series": ["Core-level shifts of Ga in rock-salt MgO", "Core-level shifts of the host's atoms around a guest on a site of Mg next to an interstitial H in rock-salt MgO"], "method": "Every value is calculated by DFT, and not measured, in the plane-wave PAW program VASP 6.6.1. The cell has 160 sites, on a lattice from r²SCAN in our DFT code, with one mean-value k-point, a cutoff of 410 eV, a finer grid for the density than usual and the PAW files Ga_d_GW, H, Mg_GW and O. The start is the lowest state of this charge in an earlier search of many sites, shapes and spins, in r²SCAN and HSE06. Its relaxation is in the meta-GGA r²SCAN, as a closed shell. That state's bonds, charges and core levels are used to choose at most three atoms, within 5.5 Å of the defect. On that structure, r²SCAN, the screened hybrid HSE06 and the GGA PBEsol give each one's binding energy as the difference of two total energies (ΔSCF), without and with a whole core hole. Its electron leaves the cell, the valence electrons relax, and the atoms and the other core electrons are held. The hole has no spin, and there is no spin–orbit coupling. Such an energy holds a constant of the PAW file, so only its shift is given, from a reference in the same supercell. Our own code aligns each cell with the perfect one by its far atoms' core levels, and takes out the potential of a charged defect's images, as Kumagai and Oba's point charges (Phys. Rev. B 89, 195205) in the crystal's calculated static permittivity. Bader charges are from critic2, with the smooth valence density summed in the whole density's basins, so they can differ from all-electron ones. The warm-ups start from neutral atoms' density, which in a charged cell draws a harmless warning from VASP's mixer (BRMIX).", "definitions": "A positive shift is to a higher binding energy. It's that between two peaks of one sample, with one Fermi level, in the limit of few defects. A defect that moves the Fermi level also moves all the peaks together, which isn't counted. A charged defect's own potential is counted, with no screening by free carriers or by a nearby defect of the other sign. The initial-state part is from the Kohn–Sham core level in the ground state, and the screening part is the rest, which is negative where the electrons screen the hole better than at the reference. The final state is the one that an SCF with a closed shell reached, and there are no satellites, widths or intensities. Few atoms lie beside a dilute defect, so a shift doesn't show that its peak could be seen. A small v is a vacancy.", "lab_check": "This method missed its lab check, whose mark was a mean miss of 25%. On 36 shifts of a host's atom with one or two known bonds changed, r²SCAN's mean miss was 0.63 eV, or 56% of the measured shifts' mean size (59% in HSE06 and 52% in PBEsol). Of the 34 that were measured at 0.3 eV or more, it gave 33 the right sign and 1 almost no shift, but it gave the smaller shift of Si–H in silicon the wrong sign. All are lines of O, C, Si, Ge or As, so no metal's line was checked, and none was measured at a lone defect in a bulk crystal. They are of the same bond at a surface, at an interface or in a film, where its strain, screening and charge differ. Our shift was too large in 13 of the 14 where our defect was charged (mostly O–H), and too small in 15 of the 22 where it was neutral. On 6 shifts between two forms of a guest, mostly in heavily doped or implanted samples, r²SCAN's mean miss was 2.55 eV (89%), with every sign right. Most of that miss is from two shifts in SiO₂ between forms of opposite charge, which it made about 2.5 times too large.", "known_error": "In our tests in r²SCAN, a cell about twice as large moved 35 shifts at 16 charged defects by a mean 0.02 eV (1.5% of their mean size) and at most 0.08, and 12 shifts at 6 neutral ones by a mean 0.04 eV (6%) and at most 0.15, at a deep defect in silicon. A cutoff of 600 eV with harder PAW files for the light elements moved 20 shifts by a mean 0.01 eV (0.7%). Like atoms' core levels in the perfect cells differ by up to 0.04 eV, and mostly by under 0.01, so a shift of under 0.1 eV means little. Searching 61 defects again, with three times the random moves, found a lower state at 7 of their 183 stable charges (4%).", "notes": ["H has no core level."], "lines": [{"line": "Ga 2p", "atom": "Ga1", "which": "the defect's own Ga", "neighbours_in_r²SCAN": "1 H at 1.46 Å and 3 O at 1.93 Å", "Bader_charge_in_r²SCAN_e": 1.62, "against": "the line of Ga_Mg(+1) in the same crystal", "shift_eV": {"r²SCAN": -0.87, "HSE06": -0.91, "PBEsol": -0.86}, "agreement_between_methods": "The three methods agree on the sign. They span 0.05 eV, or 6% of their mean size.", "parts_in_r²SCAN_eV": {"initial_state": -0.56, "screening": -0.31}, "alignment_and_images_included_in_r²SCAN_eV": -0.34, "reference_sites_in_r²SCAN": [{"neighbours": "6 O at 2.03 Å", "Bader_charge_e": 1.91}]}, {"line": "O 1s", "atom": "O4", "which": "the O whose bonds the defect changes most, or one of several such, which is on or near a site of its own, 1.9 Å from the nearest part of the defect", "neighbours_in_r²SCAN": "1 Ga at 1.93 Å and 5 Mg at 2.14 to 2.20 Å", "Bader_charge_in_r²SCAN_e": -1.57, "against": "the line of O in the perfect crystal", "shift_eV": {"r²SCAN": 0.7, "HSE06": 0.73, "PBEsol": 0.64}, "agreement_between_methods": "The three methods agree on the sign. They span 0.09 eV, or 13% of their mean size.", "parts_in_r²SCAN_eV": {"initial_state": 0.98, "screening": -0.28}, "alignment_and_images_included_in_r²SCAN_eV": 0.05, "reference_sites_in_r²SCAN": [{"neighbours": "6 Mg at 2.10 Å", "Bader_charge_e": -1.67}]}, {"line": "O 1s", "atom": "O6", "which": "of the O at and around the defect, the one with the largest negative initial-state shift, which is on or near a site of its own, 2.0 Å from the nearest part of the defect", "neighbours_in_r²SCAN": "5 Mg at 1.92 to 2.18 Å", "Bader_charge_in_r²SCAN_e": -1.63, "against": "the line of O in the perfect crystal", "shift_eV": {"r²SCAN": -1.05, "HSE06": -1.02, "PBEsol": -0.97}, "agreement_between_methods": "The three methods agree on the sign. They span 0.08 eV, or 8% of their mean size.", "parts_in_r²SCAN_eV": {"initial_state": -0.9, "screening": -0.15}, "alignment_and_images_included_in_r²SCAN_eV": 0.05, "reference_sites_in_r²SCAN": [{"neighbours": "6 Mg at 2.10 Å", "Bader_charge_e": -1.67}]}], "structure_in_r²SCAN": {"shape": "One Ga lies on a 6-fold site of Mg, with 1 H at 1.46 Å and 3 O at 1.93 Å. One H lies between the sites, with 1 Ga at 1.46 Å, 4 O at 2.02 to 2.42 Å and 3 Mg at 2.06 to 2.07 Å. Those two atoms are 1.46 Å apart.", "largest_force_eV_per_Å": 0.02, "triplet_above_the_closed_shell_at_this_structure_and_k_point_eV": 4.21, "nearest_and_most_shifted_atoms": {"columns": "atom, x, y and z (Å from the defect's middle), Bader charge (e), and initial-state shift (eV; Ga 2p, Mg 2p and O 1s) from its own site in the perfect crystal, or for one of the defect's own atoms from its reference", "rows": ["Ga1 -0.421 -0.420 -0.423 +1.62 -0.56", "H2 0.421 0.420 0.423 -0.41 –", "O3 -0.285 -0.284 -2.341 -1.57 +0.98", "O4 -2.340 -0.284 -0.288 -1.57 +0.98", "O5 -0.285 -2.340 -0.286 -1.57 +0.98", "O6 -0.364 -0.361 2.110 -1.63 -0.90", "O7 2.110 -0.359 -0.364 -1.63 -0.90", "O8 -0.362 2.110 -0.361 -1.63 -0.90", "Mg9 1.792 -0.284 1.794 +1.68 +0.15", "Mg10 1.793 1.793 -0.286 +1.68 +0.15", "Mg11 -0.288 1.795 1.793 +1.68 +0.15", "O12 1.815 1.817 1.817 -1.67 +0.07", "Mg13 -2.420 -0.257 -2.422 +1.67 +0.26", "Mg14 -0.258 -2.422 -2.422 +1.67 +0.25", "Mg15 -2.421 -2.424 -0.261 +1.67 +0.25", "Mg16 1.910 -2.359 -0.280 +1.67 -0.04", "Mg17 -0.275 -0.271 4.029 +1.66 -0.50", "Mg18 4.029 -0.271 -0.274 +1.66 -0.51"]}, "references": {"Ga_Mg(+1)": "One Ga lies on a 6-fold site of Mg, with 6 O at 2.03 Å."}, "primitive_cell_Å": ["2.1019 -2.1019 0.0000", "-2.1019 0.0000 -2.1019", "2.1019 2.1019 0.0000"], "supercell_matrix": [[1, 4, 5], [-1, -2, 3], [3, -2, -1]], "nearest_image_Å": 12.6}, "run_times": ["r²SCAN relaxation in VASP, with core levels and a triplet's single point, 2 runs (160 to 161 atoms): 448 to 457 s each on 16 vCPUs (AMD EPYC, Intel Xeon).", "r²SCAN relaxation of the perfect cell in VASP, with core levels (160 atoms): 172 s on 16 vCPUs (AMD EPYC).", "r²SCAN single point in VASP, and its Bader charges in critic2, 3 runs (160 to 161 atoms): 252 to 465 s each on 16 vCPUs (AMD EPYC, Intel Xeon).", "r²SCAN single points without a core hole and with each, in VASP, from a semilocal warm-up, 3 runs (160 to 161 atoms): 284 to 797 s each on 16 vCPUs (AMD EPYC).", "HSE06 single point without a core hole, in VASP, from a semilocal warm-up, 3 runs (160 to 161 atoms): 681 to 808 s each on 16 vCPUs (AMD EPYC).", "HSE06 single point with a core hole, in VASP, from a semilocal warm-up, 5 runs (160 to 161 atoms): 457 to 832 s each on 16 vCPUs (AMD EPYC, Intel Xeon).", "PBEsol single points without a core hole and with each, in VASP, from a semilocal warm-up, 3 runs (160 to 161 atoms): 120 to 313 s each on 16 vCPUs (AMD EPYC, Intel Xeon).", "PBEsol single point without a core hole, in VASP, from a semilocal warm-up (160 atoms): 72 s on 16 vCPUs (AMD EPYC)."]}